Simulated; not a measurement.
{"series": "Knocking Cl, kicked with any ligands of its own, off Si₀.₅Ge₀.₅(100)-(2×1), with one H on each dimer atom, along the normal, after a modification (2 in the cell, or 1.6 per nm²)", "what_changes": "the modifier, and with it the site", "about": "These values are gathered from the members' own records, and the series may have further members that aren't given here. A pair of members is compared in the methods that have both. The methods disagree on it if two put it in opposite orders, each by more than any stated margin, and it's otherwise too close to tell if one is within that margin. Signs are counted likewise. A percentage is null where the mean size is within the margin. Agreement between methods doesn't show that they're right.", "quantities": [{"quantity": "the least kick that takes it off, in eV", "methods_and_checks": ["Molecular dynamics in r²SCAN in VASP, on few k-points, with each threshold found to within 3%. Where surfaces are compared, each has one site, chosen for its few bonds to the host, and beside a foreign atom if any is. It needn't be the easiest site. A group's atoms all get the same velocity, and the threshold for a recoil of just one of them could be quite different. A sample was searched again in other functionals. Three thresholds in r²SCAN were checked against electron-beam damage. A threshold's largest part is the energy to free an atom, which was checked by 24 elements' cohesive energies, without zero-point or spin–orbit terms. In r²SCAN those are a mean of 0.36 eV (6%) off, and the differences between elements 0.51 eV (25%), of which 94% have the right sign. The three thresholds meet the marks that were set beforehand, and those differences miss theirs, of 20%. Neither check has a surface of this sort, so it's unchecked."], "members": [{"member": "H replaced by Cl: Cl from atom 78, with 1 bond to Si", "r²SCAN": 4.89}, {"member": "added HCl: Cl from atom 83, with 1 bond to Si", "r²SCAN": 4.83}]}, {"quantity": "the frozen removal energy, in eV", "methods_and_checks": ["In VASP, on few k-points. The energy to take the kicked atoms far away with every atom frozen, theirs and the slab's, as single points on the r²SCAN structure. The slab and the free atoms are each neutral, and each the lowest that a few starting spins led to. The other methods start from r²SCAN's electronic states, and only rVV10 has long-range dispersion. Nothing relaxes, so it's more than a desorption energy. It can't be measured."], "members": [{"member": "H replaced by Cl: Cl from atom 78, with 1 bond to Si", "r²SCAN": 4.16, "r²SCAN+rVV10": 4.25, "PBEsol": 4.43, "RPBE": 3.93, "HSE06": 4.18}, {"member": "added HCl: Cl from atom 83, with 1 bond to Si", "r²SCAN": 4.13, "r²SCAN+rVV10": 4.23, "PBEsol": 4.41, "RPBE": 3.87, "HSE06": 4.14}], "agreement": {"margin": 0.1, "all methods": {"on_each_member's_sign": {"agree": 2, "disagree": 0}, "on_each_pair's_order": {"agree": 0, "disagree": 0, "too_close_to_tell": 1}}, "r²SCAN+rVV10 against r²SCAN": {"on_each_member's_sign": {"agree": 2, "disagree": 0}, "on_each_pair's_order": {"agree": 0, "disagree": 0, "too_close_to_tell": 1}, "mean_difference": 0.095, "mean_absolute_difference_as_percent_of_the_mean_size": 2.3, "mean_absolute_difference_in_changes_between_members_as_percent_of_their_mean_size": null}, "PBEsol against r²SCAN": {"on_each_member's_sign": {"agree": 2, "disagree": 0}, "on_each_pair's_order": {"agree": 0, "disagree": 0, "too_close_to_tell": 1}, "mean_difference": 0.275, "mean_absolute_difference_as_percent_of_the_mean_size": 6.6, "mean_absolute_difference_in_changes_between_members_as_percent_of_their_mean_size": null}, "RPBE against r²SCAN": {"on_each_member's_sign": {"agree": 2, "disagree": 0}, "on_each_pair's_order": {"agree": 0, "disagree": 0, "too_close_to_tell": 1}, "mean_difference": -0.245, "mean_absolute_difference_as_percent_of_the_mean_size": 5.9, "mean_absolute_difference_in_changes_between_members_as_percent_of_their_mean_size": null}, "HSE06 against r²SCAN": {"on_each_member's_sign": {"agree": 2, "disagree": 0}, "on_each_pair's_order": {"agree": 0, "disagree": 0, "too_close_to_tell": 1}, "mean_difference": 0.015, "mean_absolute_difference_as_percent_of_the_mean_size": 0.4, "mean_absolute_difference_in_changes_between_members_as_percent_of_their_mean_size": null}}}]}